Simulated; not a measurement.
{"formula": "SrPdZn3", "space_group": "Cmcm", "property": "electric field gradients and quadrupole couplings", "method": {"name": "r²SCAN", "program": "our DFT code", "known_error": "In our tests on 74 crystals, 83 quadrupole couplings of various elements lay typically 10% from the measured ones, and within 25% four times in five, though small ones can be far off."}, "notes": ["The gradients are for atoms at rest. Vzz is the tensor's principal value of largest size. A coupling is the size of eQVzz/h, for the isotope's tabulated quadrupole moment Q (Stone, IAEA, INDC(NDS)-0833, 2021). A site's number counts its element's sites in the structure's order.", "The gradient at Pd is what is left of large parts that cancel. In our repeats of gradients over 0.3 × 10²¹ V/m² that passed our other checks, our DFT code's and VASP's sizes differed by over a quarter at 3 of 36 sites of Pd and 12 of 55 of Pt."], "caution": "Some of these results are doubtful; see the notes after them.", "structure": {"cell": {"a": 6.217, "b": 10.445, "c": 6.169}, "sites": [["Sr", "4c", 0, 0.2397, 0.25], ["Pd", "4c", 0, 0.6429, 0.25], ["Zn", "4c", 0, 0.8859, 0.25], ["Zn", "8e", 0.2757, 0, 0]], "relaxed_in": "r²SCAN", "starting_structure": "a calculated one from the Alexandria database"}, "values": {"sites": {"Sr": {"Vzz_1e21_V_per_m2": 3.33, "asymmetry": 0.12, "isotope": "87Sr", "quadrupole_coupling_size_MHz": 24.5, "highest_NQR_line_MHz": 4.09}, "Pd": {"Vzz_1e21_V_per_m2": -4.87, "asymmetry": 0.35, "isotope": "105Pd", "quadrupole_coupling_size_MHz": 77.7, "highest_NQR_line_MHz": 22.8}, "Zn1": {"Vzz_1e21_V_per_m2": -2.75, "asymmetry": 0.61, "Vzz_axis": "along b (towards a neighbouring Pd)", "isotope": "67Zn", "quadrupole_coupling_size_MHz": 8.11, "highest_NQR_line_MHz": 2.29}, "Zn2": {"Vzz_1e21_V_per_m2": 3.01, "asymmetry": 0.21, "Vzz_axis": "at 76° to its shortest bond (to Pd)", "isotope": "67Zn", "quadrupole_coupling_size_MHz": 8.88, "highest_NQR_line_MHz": 2.64}}}, "ground_state": {"method": "r²SCAN", "program": "our DFT code", "energy_above_hull_meV_per_atom": 38, "magnetic_order": "none"}, "notes_on_the_results": {"notes": ["At Sr and Pd, a coarser mesh of k-points may change the gradient by up to a quarter, or by 0.04 × 10²¹ V/m² where it is small."]}, "run_times": {"this_property": ["Our DFT code, r²SCAN single point with electric field gradients, 2 runs (10 atoms): 18 s (972 k-points) and 26 s (2,000 k-points) on 16 vCPUs (AMD EPYC)."]}}